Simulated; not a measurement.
{"formula": "YAu2(SO4)4", "space_group": "C2/m", "property": "electric field gradients and quadrupole couplings", "method": {"name": "r²SCAN", "program": "dft", "known_error": "These runs use the DFT code's usual PAW data, as the ground state did."}, "notes": ["The gradients are for atoms at rest. Vzz is the tensor's principal value of largest size. A coupling is the size of eQVzz/h, for the isotope's tabulated quadrupole moment Q (Stone, IAEA, INDC(NDS)-0833, 2021). A site's number counts its element's sites in the structure's order.", "Spin–orbit coupling is left out, which can move the gradients at and beside Au. In our tests it moved some heavy elements' by next to nothing, and Bi's in Bi₂Se₃ by over half.", "The gradients are those of the magnetic state, whose order, uneven filling of the orbitals or slight distortion can give a site a gradient or an asymmetry that the structure's symmetry forbids. Where it makes a site's atoms differ, the largest is given. An NQR line leaves out the hyperfine field of that order, which would split it.", "The remaining notes are on the crystal's structure and ground state.", "r²SCAN can choose the wrong magnetic order, or give one to a crystal that really has none."], "caution": "Some of these results are doubtful; see the notes after them.", "values": {"sites": {"Y": {"Vzz_1e21_V_per_m2": 1.3, "asymmetry": 0.59}, "Au1": {"Vzz_1e21_V_per_m2": 21.8, "asymmetry": 0.23, "Vzz_axis": "at 88° to its shortest bond (to O)", "isotope": "197Au", "quadrupole_coupling_size_MHz": 289, "highest_NQR_line_MHz": 145}, "Au2": {"Vzz_1e21_V_per_m2": -6.9, "asymmetry": 0.94, "Vzz_axis": "along c", "isotope": "197Au", "quadrupole_coupling_size_MHz": 91.3, "highest_NQR_line_MHz": 52.0}, "S": {"Vzz_1e21_V_per_m2": 2.67, "asymmetry": 0.4, "isotope": "33S", "quadrupole_coupling_size_MHz": 4.47, "highest_NQR_line_MHz": 2.3}, "O1": {"Vzz_1e21_V_per_m2": 15.0, "asymmetry": 0.93, "isotope": "17O", "quadrupole_coupling_size_MHz": 9.3, "highest_NQR_line_MHz": 2.49}, "O2": {"Vzz_1e21_V_per_m2": 13.5, "asymmetry": 0.12, "isotope": "17O", "quadrupole_coupling_size_MHz": 8.33, "highest_NQR_line_MHz": 2.49}, "O3": {"Vzz_1e21_V_per_m2": 13.2, "asymmetry": 0.63, "isotope": "17O", "quadrupole_coupling_size_MHz": 8.19, "highest_NQR_line_MHz": 2.3}, "O4": {"Vzz_1e21_V_per_m2": 13.6, "asymmetry": 0.05, "isotope": "17O", "quadrupole_coupling_size_MHz": 8.43, "highest_NQR_line_MHz": 2.53}}}, "structure": {"cell": {"a": 8.845, "b": 8.86, "c": 8.578, "beta": 108.41}, "sites": [["Y", "2a", 0, 0, 0], ["Au", "2c", 0, 0, 0.5], ["Au", "2d", 0, 0.5, 0.5], ["S", "8j", 0.1724, 0.2509, 0.7435], ["O", "8j", 0.0238, 0.3496, 0.6801], ["O", "8j", 0.1409, 0.1581, 0.8699], ["O", "8j", 0.1873, 0.1582, 0.605], ["O", "8j", 0.1863, 0.1548, 0.1968]], "relaxed_in": "r²SCAN", "starting_structure": "a guess, made by putting other elements into another crystal's structure, and relaxing or resizing it with learned potentials"}, "ground_state": {"method": "r²SCAN", "program": "dft", "energy_above_hull_meV_per_atom": 16, "magnetic_order": "ferromagnetic", "kind_of_order_is_decided_in_this_method": false}, "notes_on_the_results": {"notes": ["By Löwdin's projections in the DFT code, Au1's d orbitals hold 9.31 electrons, and dxy + dx²−y² − (dxz + dyz)/2 − dz² is −0.46, with z along the axis of Vzz; Au2's d orbitals hold 8.99 electrons, and dxy + dx²−y² − (dxz + dyz)/2 − dz² is +0.39, with z along the axis of Vzz. These counts move charge from anions to cations, so they compare only between sites with like neighbours, and to about 0.03 electron. A positive imbalance makes Vzz more positive, but uneven p orbitals, which aren't counted, often outweigh it.", "The gradient at Au1 and Au2 is less sure than the known error says. Those of linear gold(I) were 11 to 38% too small, and those of square-planar gold(III) up to 1.9 mm/s off, most of all where the measured one is near zero.", "Where the asymmetry is near 1, Vzz's sign and axis say little.", "The remaining notes are on the crystal's structure and ground state.", "The magnetic order is undecided, since the lowest states are too close to rank with confidence.", "The gap depends on the order: in r²SCAN and on the same k-points, another state, with opposed spins and no net moment, has a gap that is 0.08 eV wider.", "Without a U, the gap in r²SCAN of a compound with moments on an open d shell can be several times too narrow."]}, "run_times": {"this_property": ["r²SCAN single point with electric field gradients (23 atoms, 144 k-points, spin-polarised): 3.3 min on 4 vCPUs (Intel Xeon).", "r²SCAN single point (23 atoms, 144 k-points, spin-polarised): 34 s on 16 vCPUs (AMD EPYC).", "Together these used 22 vCPU-minutes."]}}